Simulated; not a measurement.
{"formula": "RbPdTl", "space_group": "P2_1/m", "property": "band gap", "method": {"name": "HSE06, without phonons or spin–orbit coupling", "program": "dft", "known_error": "In our tests HSE06 closed several narrow gaps, of up to 0.3 eV, and an optical one of 0.75 eV. A zero can also be false where the real crystal has a lower symmetry."}, "structure": {"cell": {"a": 5.02, "b": 4.604, "c": 8.461, "beta": 94.18}, "sites": [["Rb", "2e", 0.2354, 0.25, 0.3278], ["Pd", "2e", 0.8267, 0.25, 0.993], ["Tl", "2e", 0.3052, 0.25, 0.8425]], "relaxed_in": "r²SCAN", "starting_structure": "a calculated one from the Alexandria database"}, "values": {"band_gap_eV": 0.0, "band_gap_with_spin_orbit_eV": null}, "ground_state": {"method": "r²SCAN", "program": "dft", "energy_above_hull_meV_per_atom": 0, "band_gap_eV": 0.0, "band_gap_with_spin_orbit_eV": 0.0, "magnetic_order": "none"}, "notes_on_the_results": {"notes": ["HSE06 with spin–orbit coupling wasn't run, since so plain a metal would have no gap with it either."]}, "run_times": {"this_property": ["HSE06 single point with band energies (6 atoms, 90 k-points, bands at 7 k-points): 38 s on 16 vCPUs (Intel Xeon)."]}}